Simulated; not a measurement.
{"formula": "C22H20Mn2N4O12P2", "space_group": "P-1", "property": "electric field gradients and quadrupole couplings", "method": {"name": "r²SCAN+rVV10", "program": "dft", "known_error": "In our tests on 74 crystals, none a known magnet or with a U, 83 quadrupole couplings lay typically 10% from the measured ones, but small ones can be far off, and in four salts with nearly degenerate d orbitals Fe's Mössbauer splittings were mostly 1.6 to 3 times too large."}, "notes": ["The gradients are for atoms at rest. Vzz is the tensor's principal value of largest size. A coupling is the size of eQVzz/h, for the isotope's tabulated quadrupole moment Q (Stone, IAEA, INDC(NDS)-0833, 2021). A site's number counts its element's sites in the structure's order.", "The gradients are those of the magnetic state, whose order, uneven filling of the orbitals or slight distortion can give a site a gradient or an asymmetry that the structure's symmetry forbids. Where it makes a site's atoms differ, the largest is given. An NQR line leaves out the hyperfine field of that order, which would split it.", "Our tests had no ²H, and no ¹⁴N in a molecule. Where water or a CH₃, NH₃ or NH₄ group turns, a measured coupling is an average, and can be far smaller.", "The remaining notes are on the crystal's structure and ground state.", "Without a U, the gap in r²SCAN+rVV10 of a compound with moments on an open d shell can be several times too narrow.", "r²SCAN+rVV10 can choose the wrong magnetic order, or give one to a crystal that really has none."], "caution": "Some of these results are doubtful; see the notes after them.", "values": {"sites": {"N1": {"Vzz_1e21_V_per_m2": -7.53, "asymmetry": 0.1, "isotope": "14N", "quadrupole_coupling_size_MHz": 3.72, "highest_NQR_line_MHz": 2.89}, "N2": {"Vzz_1e21_V_per_m2": -8.06, "asymmetry": 0.16, "isotope": "14N", "quadrupole_coupling_size_MHz": 3.99, "highest_NQR_line_MHz": 3.15}, "H1": {"Vzz_1e21_V_per_m2": 2.79, "asymmetry": 0.04, "isotope": "2H", "quadrupole_coupling_size_MHz": 0.193, "highest_NQR_line_MHz": 0.146}, "H2": {"Vzz_1e21_V_per_m2": 2.85, "asymmetry": 0.07, "isotope": "2H", "quadrupole_coupling_size_MHz": 0.197, "highest_NQR_line_MHz": 0.151}, "H3": {"Vzz_1e21_V_per_m2": 3.1, "asymmetry": 0.13, "isotope": "2H", "quadrupole_coupling_size_MHz": 0.215, "highest_NQR_line_MHz": 0.168}, "H4": {"Vzz_1e21_V_per_m2": 2.74, "asymmetry": 0.09, "isotope": "2H", "quadrupole_coupling_size_MHz": 0.19, "highest_NQR_line_MHz": 0.146}, "H5": {"Vzz_1e21_V_per_m2": 2.74, "asymmetry": 0.06, "isotope": "2H", "quadrupole_coupling_size_MHz": 0.189, "highest_NQR_line_MHz": 0.145}, "H6": {"Vzz_1e21_V_per_m2": 2.97, "asymmetry": 0.06, "isotope": "2H", "quadrupole_coupling_size_MHz": 0.205, "highest_NQR_line_MHz": 0.157}, "H7": {"Vzz_1e21_V_per_m2": 2.8, "asymmetry": 0.06, "isotope": "2H", "quadrupole_coupling_size_MHz": 0.193, "highest_NQR_line_MHz": 0.148}, "H8": {"Vzz_1e21_V_per_m2": 2.65, "asymmetry": 0.13, "isotope": "2H", "quadrupole_coupling_size_MHz": 0.183, "highest_NQR_line_MHz": 0.143}, "H9": {"Vzz_1e21_V_per_m2": 2.88, "asymmetry": 0.06, "isotope": "2H", "quadrupole_coupling_size_MHz": 0.199, "highest_NQR_line_MHz": 0.152}, "H10": {"Vzz_1e21_V_per_m2": 2.8, "asymmetry": 0.05, "isotope": "2H", "quadrupole_coupling_size_MHz": 0.193, "highest_NQR_line_MHz": 0.147}, "Mn": {"Vzz_1e21_V_per_m2": -0.47, "asymmetry": 0.77, "Vzz_axis": "at 52° to its shortest bond (to O)", "isotope": "55Mn", "quadrupole_coupling_size_MHz": 3.79, "highest_NQR_line_MHz": 1.04}, "C1": {"Vzz_1e21_V_per_m2": 3.16, "asymmetry": 0.16}, "C2": {"Vzz_1e21_V_per_m2": 2.54, "asymmetry": 0.79}, "C3": {"Vzz_1e21_V_per_m2": 3.61, "asymmetry": 0.33}, "C4": {"Vzz_1e21_V_per_m2": 4.26, "asymmetry": 0.07}, "C5": {"Vzz_1e21_V_per_m2": 3.22, "asymmetry": 0.79}, "C6": {"Vzz_1e21_V_per_m2": 2.44, "asymmetry": 0.74}, "C7": {"Vzz_1e21_V_per_m2": 2.99, "asymmetry": 0.12}, "C8": {"Vzz_1e21_V_per_m2": 3.23, "asymmetry": 0.17}, "C9": {"Vzz_1e21_V_per_m2": 3.03, "asymmetry": 0.76}, "C10": {"Vzz_1e21_V_per_m2": 3.98, "asymmetry": 0.01}, "C11": {"Vzz_1e21_V_per_m2": 3.08, "asymmetry": 0.09}, "P": {"Vzz_1e21_V_per_m2": -3.45, "asymmetry": 0.71}, "O1": {"Vzz_1e21_V_per_m2": -11.0, "asymmetry": 0.8, "isotope": "17O", "quadrupole_coupling_size_MHz": 6.81, "highest_NQR_line_MHz": 1.86}, "O2": {"Vzz_1e21_V_per_m2": -12.6, "asymmetry": 0.37, "isotope": "17O", "quadrupole_coupling_size_MHz": 7.78, "highest_NQR_line_MHz": 2.27}, "O3": {"Vzz_1e21_V_per_m2": 8.84, "asymmetry": 0.21, "isotope": "17O", "quadrupole_coupling_size_MHz": 5.47, "highest_NQR_line_MHz": 1.63}, "O4": {"Vzz_1e21_V_per_m2": 8.67, "asymmetry": 0.43, "isotope": "17O", "quadrupole_coupling_size_MHz": 5.36, "highest_NQR_line_MHz": 1.56}, "O5": {"Vzz_1e21_V_per_m2": 12.1, "asymmetry": 0.84, "isotope": "17O", "quadrupole_coupling_size_MHz": 7.46, "highest_NQR_line_MHz": 2.03}, "O6": {"Vzz_1e21_V_per_m2": 11.5, "asymmetry": 0.85, "isotope": "17O", "quadrupole_coupling_size_MHz": 7.14, "highest_NQR_line_MHz": 1.93}}}, "structure": {"cell": {"a": 7.841, "b": 9.284, "c": 9.383, "alpha": 94.81, "beta": 99.55, "gamma": 107.52}, "sites": [["N", "2i", 0.0543, 0.2947, 0.1304], ["N", "2i", 0.2188, 0.9338, 0.8105], ["H", "2i", 0.0874, 0.3701, 0.736], ["H", "2i", 0.1424, 0.8621, 0.2171], ["H", "2i", 0.2475, 0.7697, 0.4306], ["H", "2i", 0.2643, 0.4957, 0.2007], ["H", "2i", 0.2737, 0.0684, 0.1663], ["H", "2i", 0.2968, 0.5516, 0.9479], ["H", "2i", 0.3628, 0.04, 0.6626], ["H", "2i", 0.4141, 0.3819, 0.4006], ["H", "2i", 0.4464, 0.734, 0.1623], ["H", "2i", 0.5052, 0.2785, 0.101], ["Mn", "2i", 0.0027, 0.2577, 0.3499], ["C", "2i", 0.0495, 0.7814, 0.1272], ["C", "2i", 0.0586, 0.8052, 0.9837], ["C", "2i", 0.0704, 0.9839, 0.457], ["C", "2i", 0.0795, 0.3474, 0.8465], ["C", "2i", 0.1784, 0.4189, 0.1046], ["C", "2i", 0.1952, 0.9392, 0.9493], ["C", "2i", 0.1959, 0.4493, 0.9647], ["C", "2i", 0.2965, 0.0633, 0.0555], ["C", "2i", 0.3454, 0.0499, 0.7749], ["C", "2i", 0.4269, 0.1832, 0.0172], ["C", "2i", 0.4528, 0.1766, 0.8742], ["P", "2i", 0.2928, 0.584, 0.5393], ["O", "2i", 0.1063, 0.862, 0.4759], ["O", "2i", 0.1365, 0.0781, 0.378], ["O", "2i", 0.1583, 0.6047, 0.629], ["O", "2i", 0.253, 0.4229, 0.4621], ["O", "2i", 0.308, 0.6918, 0.4158], ["O", "2i", 0.4852, 0.6353, 0.6446]], "relaxed_in": "r²SCAN+rVV10", "starting_structure": "a measured one from the Crystallography Open Database"}, "ground_state": {"method": "r²SCAN+rVV10", "program": "dft", "energy_above_hull_meV_per_atom": 183, "magnetic_order": "antiferromagnetic"}, "notes_on_the_results": {"notes": ["By Löwdin's projections, Mn's d orbitals hold 5.23 electrons, and dxy + dx²−y² − (dxz + dyz)/2 − dz² is 0.00, with z along the axis of Vzz. These counts move charge from anions to cations, so they compare only between sites with like neighbours, and to about 0.03 electron. A positive imbalance makes Vzz more positive, but uneven p orbitals, which aren't counted, often outweigh it.", "Where the asymmetry is near 1, Vzz's sign and axis say little."]}, "run_times": {"this_property": ["r²SCAN+rVV10 single point with electric field gradients (62 atoms, 60 k-points, spin-polarised): 2.1 min on 16 vCPUs (AMD EPYC).", "r²SCAN+rVV10 single point (62 atoms, 60 k-points, spin-polarised): 3.8 min on 16 vCPUs (AMD EPYC).", "Together these used 95 vCPU-minutes."]}}